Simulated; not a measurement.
{"formula": "ZrNiP2", "space_group": "P4/nmm", "property": "Raman spectrum", "method": {"name": "harmonic modes at Γ, from force constants by perturbation theory in r²SCAN", "program": "The DFT code, with our own scripts for the modes and their symmetries", "known_error": "In our tests on 8 metals, half of 23 measured Raman lines were met within 2.1%, but three were 13 to 15% off."}, "notes": ["Only a few kinds of bond are examined in naming a mode's motion, so it may also stretch others.", "The lines' areas aren't calculated.", "The k-points can move a metal's low modes far: in our tests a denser mesh raised one by half in one metal, and made a large imaginary one real in another."], "caution": "Some of these results are doubtful; see the notes after them.", "values": {"lines_allowed_by_symmetry": 8, "strongest_line_cm-1": null, "strongest_line_percent_of_area": null, "strongest_line_efficiency_1e-9_per_cm_per_sr": null, "total_efficiency_1e-9_per_cm_per_sr": null, "lines": [{"frequency_cm-1": 97, "symmetry": "Eg", "kinetic_energy_and_motion": "Zr 85%"}, {"frequency_cm-1": 142, "symmetry": "B1g", "kinetic_energy_and_motion": "Ni 100%; stretches Ni–P"}, {"frequency_cm-1": 192, "symmetry": "A1g", "kinetic_energy_and_motion": "Zr 98%"}, {"frequency_cm-1": 233, "symmetry": "Eg", "kinetic_energy_and_motion": "Ni 50%, P 49%"}, {"frequency_cm-1": 244, "symmetry": "Eg", "kinetic_energy_and_motion": "P 65%, Ni 24%"}, {"frequency_cm-1": 337, "symmetry": "A1g", "kinetic_energy_and_motion": "P 98%; stretches Ni–P"}, {"frequency_cm-1": 350, "symmetry": "B1g", "kinetic_energy_and_motion": "P 100%"}, {"frequency_cm-1": 355, "symmetry": "Eg", "kinetic_energy_and_motion": "P 72%, Ni 24%; stretches Ni–P"}], "optical_modes_by_where_symmetry_allows_them": {"Raman": "2A1g + 2B1g + 4Eg", "infrared": "3A2u + 3Eu"}}, "structure": {"origin_choice": 2, "cell": {"a": 3.597, "c": 8.942}, "sites": [["Zr", "2c", 0.25, 0.25, 0.2695], ["Ni", "2a", 0.75, 0.25, 0], ["P", "2b", 0.75, 0.25, 0.5], ["P", "2c", 0.25, 0.25, 0.8469]], "relaxed_in": "r²SCAN", "starting_structure": "a calculated one from the Materials Project"}, "ground_state": {"method": "r²SCAN", "program": "dft", "energy_above_hull_meV_per_atom": 25, "magnetic_order": "none"}, "notes_on_the_results": {"notes": ["In r²SCAN the crystal has no gap, so any laser would be in resonance.", "A separate calculation of its harmonic spectrum, by frozen waves, found no imaginary mode at its own wavevectors."]}, "run_times": {"this_property": ["r²SCAN DFPT Γ-point phonons with their ground state (8 atoms, 768 k-points): 4.4 min on 16 vCPUs (AMD EPYC)."]}}